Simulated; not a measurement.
{"formula": "SnS", "space_group": "Amm2", "property": "plasma frequency and Fermi velocity", "method": {"name": "r²SCAN+rVV10", "program": "The DFT code and BoltzTraP2 26.3.1", "known_error": "In our tests on 28 metals, its plasma frequencies missed the measured ones by 13% in the median and were mostly too high, most of all in the magnets Fe and FeSn, at 1.7 and 2.6 times the measured."}, "notes": ["BoltzTraP2 interpolated the bands from 228 irreducible k-points. The sums over the Fermi surface are at 300 K, without spin–orbit coupling. The plasma frequency is Drude's, unscreened. All electrons are taken to have one mean free path λ, which isn't calculated. Correlations that make electrons heavier are left out."], "caution": "Some of these results are doubtful; see the notes after them.", "structure": {"cell": {"a": 3.914, "b": 9.402, "c": 8.357}, "sites": [["Sn", "2a", 0, 0, 0], ["Sn", "4e", 0.5, 0.2137, 0.2483], ["S", "2b", 0.5, 0, 0.7865], ["S", "4d", 0, 0.2049, 0.4513]], "relaxed_in": "r²SCAN+rVV10", "starting_structure": "a calculated one from the Alexandria database"}, "values": {"plasma_frequency_eV": 1.2, "rms_fermi_velocity_1e5_m_per_s": 5.84, "resistivity_times_mean_free_path_1e-16_ohm_m2": 204, "lowest_plasma_frequency_eV": 1.16, "highest_plasma_frequency_eV": 1.28, "resistivity_times_mean_free_path_along_best_axis_1e-16_ohm_m2": 199, "resistivity_times_mean_free_path_along_worst_axis_1e-16_ohm_m2": 210}, "ground_state": {"method": "r²SCAN+rVV10", "program": "dft", "energy_above_hull_meV_per_atom": 96, "magnetic_order": "none"}, "notes_on_the_results": {"notes": ["The plasma frequency is 1.28 eV along b, 1.17 along c and 1.16 along a, with a root mean square of 1.20. On their own k-mesh, these sums have 0.042 states per eV and atom at the Fermi level.", "The resistivity times λ is 199 × 10⁻¹⁶ Ω m² along c, 203 along a and 210 along b, with a harmonic mean of 204.", "In this method it has few carriers, whose number rests on a slight overlap of the bands, so these figures are only rough.", "The remaining notes are on the crystal's structure and ground state.", "The crystal lies 96 meV per atom above another structure of this formula, a measured one (COD 8104281) in space group Pnma."]}, "run_times": {"this_property": ["r²SCAN+rVV10 single point with band energies (6 atoms, 300 k-points, bands at 90 k-points): 17 s on 4 vCPUs (Intel Xeon).", "r²SCAN+rVV10 single point with band energies, 2 runs (6 atoms, 300 k-points): 9 s (bands at 228 k-points) and 9 s (bands at 320 k-points) on 16 vCPUs (AMD EPYC).", "BoltzTraP2, band interpolation and Boltzmann transport, 2 runs (6 atoms, 2 bands): 3 s (90 irreducible k-points) and 3 s (228 irreducible k-points) on 4 vCPUs (AMD EPYC).", "Together these used 6.3 vCPU-minutes."]}}